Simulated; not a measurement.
{"formula": "NaInTe2", "space_group": "I4/mcm", "property": "the gap and the moments in a hybrid functional", "method": {"name": "a hybrid functional, starting from the crystal as relaxed in r²SCAN+rVV10", "program": "dft", "settings": {"hybrid": "B3LYP"}, "run_in": "B3LYP", "as_run": ["The DFT code calculated the crystal as relaxed in r²SCAN+rVV10, with no atom moved, in B3LYP, which has 20% exact exchange at every range, with parameters fitted to molecules."], "in_general": "Bands and any moments are made self-consistent in the hybrid from the ground state's magnetic order, with atoms held and without spin–orbit coupling. The less a crystal screens, the more exact exchange it needs. In our tests against 125 nonmagnetic solids' measured gaps, HSE06 was mostly nearer where PBE0 gave under 5 eV, which averaged 0.5 too wide. PBE0 was nearer above. Beyond 6.5 eV both fell short. The DFT code gives the levels and the moments, and our own scripts find the band edges among them.", "caveats": ["Spin–orbit coupling, which is left out, may narrow this gap. In our tests on 257 tellurides, pooled over methods from PBE and r²SCAN to hybrids and G₀W₀, it took 0.2 eV off the gap in the median, and up to 0.6."]}, "notes": ["The DFT code calculated the crystal as relaxed in r²SCAN+rVV10, with no atom moved, in B3LYP, which has 20% exact exchange at every range, with parameters fitted to molecules."], "values": {"band_gap_by_B3LYP_in_eV": 1.65}, "structure": {"cell": {"a": 8.279, "c": 7.198}, "sites": [["Na", "4a", 0, 0, 0.25], ["In", "4b", 0, 0.5, 0.25], ["Te", "8h", 0.1855, 0.6855, 0]], "relaxed_in": "r²SCAN+rVV10", "starting_structure": "a measured one from the Crystallography Open Database"}, "notes_on_the_results": {"notes": ["Band gap (B3LYP): 1.65 eV, indirect, from a point near k = (0.19, 0.19, 0) to the zone-boundary point k = (1, 0, 0). The least direct gap is 1.84 eV, at the zone-boundary point k = (1, 0, 0). Spin–orbit coupling, which is left out, may narrow this gap. In our tests on 257 tellurides, pooled over methods from PBE and r²SCAN to hybrids and G₀W₀, it took 0.2 eV off the gap in the median, and up to 0.6. r²SCAN+rVV10's own gap is 0.96 eV, and its least direct gap is 1.11 eV. Here k is in the reciprocal axes of the conventional cell."]}, "run_times": {"this_calculation": ["B3LYP single point (8 atoms, 4×4×4 k-mesh): 11 s on 16 vCPUs (AMD EPYC).", "B3LYP single point with band energies (8 atoms, 4×4×4 k-mesh, bands at 4 k-points): 37 s on 16 vCPUs (AMD EPYC).", "Together these used 13 vCPU-minutes."]}}